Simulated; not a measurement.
{"what": "The passage of one Fe atom through monolayer 1T-HfSe₂ with no defect.", "series": ["Metals through monolayer 1T-HfSe₂ with no defect (the metal changes)", "Fe through openings in monolayer 1T-HfSe₂ (the opening changes)", "Fe through sheets with no defect (the sheet changes)"], "method": "Plane-wave PAW DFT in our DFT code, with a smooth cutoff about 510 eV, Gaussian smearing of 0.01 eV, a dipole correction and a search for lower electronic states at each minimum and top. Structures, and every value that names no other method, are from r²SCAN+rVV10 on Γ alone, at its own lattice constant. The values of HSE06+rVV10, rev-vdW-DF2, RPBE are single points at those structures, and not their own minima or saddles. HSE06's rVV10 has our DFT code's own fitted damping. RPBE has no dispersion. Each value under energies includes the change that r²SCAN+rVV10 gave on a Γ-centred 3×3 k-mesh. The periodic cell is neutral, with one guest, and the sheet free-standing, with no substrate, metal film or field. Energies are static, with no zero-point or thermal terms, and with collinear spin and no spin–orbit coupling.", "search": "The learned potential PET-MAD-S 1.6 proposed the structures: it dropped the atom on up to ten spots of each face (or of one, where they're alike) and put it at 16 random places in the sheet, all within 2.5 Å of the cell's middle, and relaxed 6 ways through, of which 2 had their minima relaxed in DFT. The minima and tops given here were then relaxed in r²SCAN+rVV10, with every atom free and the cell fixed, the tops by a climbing elastic band. The atom was also dropped on any of the usual sites that those lacked in r²SCAN+rVV10 itself. The path is the lowest over all those hops, which may be joined through copies by symmetry. Hops that looked far lower than the highest weren't climbed. No path was tried on which the atom stays behind in place of one of the sheet's, so a lower route may exist. The landings and the path were chosen on the coarser k-mesh. In choosing the deepest minimum, one more within 0.15 eV of the lowest was also compared on the finer one.", "lab_check": "The barriers are unchecked, as we found no measured one for a metal's passage through a known opening. Against related measurements, mostly on supported sheets or bulk crystals, r²SCAN+rVV10 missed two of our marks. Taking a top under the free atom's energy plus 0.3 eV as passable, it gave 4 of 5 reported outcomes (3 of them inferred with DFT's help), but not the only one that was blocked, Au at bilayer silica. For K on graphene it gave a binding 46% (0.46 eV) stronger, and a height just over 7% lower, than those on graphite, against marks of 25% and 7%. It met our marks on 6 bond lengths in graphene's holes (1.2% off on average; 4 are EXAFS fits of N-doped carbon powders) and on adatoms' sites and magnetism (5 of 6 right, but not Co's site).", "known_errors": "The search can miss a lower path or minimum. A second one, with other random starts and twice the effort, moved 5 of 58 random cases' barriers by over 0.1 eV: one down by 0.4 eV (53%), and four up by 8 to 14%. Another learned potential led DFT to a barrier over 0.1 eV lower in 2 of 27 (by 4 to 5%), and to such a deeper minimum in 1 of 28 (by 7% of its binding). Cells about twice as large moved 10 barriers by 0.05 eV on average (1.5% of their mean, but 45% of the smallest), and their binding energies by up to 7%, though the cases that depend most on the k-mesh weren't among them. In 4 cases VASP, on the same structures, differed by up to 0.02 eV in the barrier (at most 8%) and up to 0.13 eV in the binding energy (29% of that one).", "definitions": "A minimum counts if the guest has pulled none of the sheet's atoms from its place, or else only where no other was found. A landing is the lowest such one that an atom dropped from that side relaxed into, which can lie within the sheet, or at which the proposed paths stopped at over 2.1 Å from the middle on that side, if the way from there has the same top. A barrier is the path's top over that landing, so it leaves out the energy to get away again afterwards. The binding energy is the free atom's and the empty sheet's, less that of the deepest minimum that counts, which needn't lie on the path. A height is over the sheet's middle plane, as that lies about the atom. The solid metal is bcc Fe.", "empty_sheet": {"cell": "Hf16Se32", "unstrained_lattice_constant_A": 3.755, "faces_are_alike": true, "widest_straight_channel_radius_to_the_nuclei_A": 1.24, "cell_moment_muB": {"r²SCAN+rVV10": 0.0, "HSE06+rVV10": 0.0, "rev-vdW-DF2": 0.0, "RPBE": 0.0}, "highest_filled_and_lowest_empty_level_from_the_upper_vacuum_eV": {"r²SCAN+rVV10": [-5.88, -4.96], "HSE06+rVV10": [-6.13, -4.84]}}, "free_atom_moment_muB": {"r²SCAN+rVV10": 4.0, "HSE06+rVV10": 4.0, "rev-vdW-DF2": 4.0, "RPBE": 4.0}, "energies": {"barrier_from_above_eV": {"r²SCAN+rVV10": 2.22, "HSE06+rVV10": 2.41, "rev-vdW-DF2": 1.93, "RPBE": 2.02}, "binding_energy_eV": {"r²SCAN+rVV10": 3.36, "HSE06+rVV10": 2.55, "rev-vdW-DF2": 3.67, "RPBE": 2.99}, "top_over_the_free_atom_eV": {"r²SCAN+rVV10": -1.14, "HSE06+rVV10": -0.14, "rev-vdW-DF2": -1.74, "RPBE": -0.97}, "deepest_minimum_over_the_solid_metal_eV": {"r²SCAN+rVV10": 1.53}, "top_over_the_solid_metal_eV": {"r²SCAN+rVV10": 3.74}}, "agreement": {"barrier_from_above": "The 4 functionals span 0.48 eV (22% of r²SCAN+rVV10's value), and agree on the sign.", "binding_energy": "The 4 functionals span 1.12 eV (33% of r²SCAN+rVV10's value), and agree on the sign.", "top_over_the_free_atom": "The 4 functionals span 1.60 eV (140% of r²SCAN+rVV10's value), and agree on the sign."}, "rates": {"about": "log₁₀ of the passages a second of an atom at the upper landing, by Arrhenius's law with an assumed, and not calculated, attempt frequency of 10¹³ per second. It leaves out getting away on the far side, and the atom's leaving by easier ways.", "at_100_C": {"r²SCAN+rVV10": -17.0, "HSE06+rVV10": -19.5, "rev-vdW-DF2": -13.1, "RPBE": -14.3, "spread_in_decades": 6.5}, "at_400_C": {"r²SCAN+rVV10": -3.6, "HSE06+rVV10": -5.0, "rev-vdW-DF2": -1.4, "RPBE": -2.1, "spread_in_decades": 3.6}}, "landing_from_above": {"height_A": 1.97, "nearest_neighbours_A": {"Se": [2.33, 2.33, 2.33], "Hf": [2.85, 2.85, 2.85]}, "guest_hirshfeld_moment_muB": 2.62, "guest_bader_charge_e": 0.42, "largest_move_of_a_sheet_atom_A": 0.17, "cell_moment_muB": {"r²SCAN+rVV10": 2.0, "HSE06+rVV10": 2.0, "rev-vdW-DF2": 2.0, "RPBE": 2.0}, "highest_filled_and_lowest_empty_level_from_the_upper_vacuum_eV": {"r²SCAN+rVV10": [-5.56, -4.78], "HSE06+rVV10": [-5.52, -4.64]}}, "top_of_the_path": {"height_A": 0.34, "nearest_neighbours_A": {"Se": [2.25, 2.52], "Hf": [2.52, 2.53, 2.67]}, "guest_hirshfeld_moment_muB": 2.26, "guest_bader_charge_e": 0.13, "sheet_bonds_opened": ["Hf–Se from 2.67 to 4.02 Å", "Hf–Se from 2.67 to 4.02 Å"], "largest_move_of_a_sheet_atom_A": 1.09, "cell_moment_muB": {"r²SCAN+rVV10": 2.0, "HSE06+rVV10": 2.0, "rev-vdW-DF2": 2.0, "RPBE": 2.0}, "highest_filled_and_lowest_empty_level_from_the_upper_vacuum_eV": {"r²SCAN+rVV10": [-5.39, -5.03], "HSE06+rVV10": [-5.6, -4.93]}, "energy_of_bending_the_sheet_alone_eV": 2.29}, "path": {"about": "From above to below, in r²SCAN+rVV10, without the finer mesh. Energies count from the landing from above, and the images' include the smearing's entropy.", "steps": [{"minimum_eV": 0.0, "height_A": 1.97, "nearest_neighbours_A": {"Se": [2.33, 2.33, 2.33], "Hf": [2.85, 2.85, 2.85]}}, {"hop": "not climbed, as it looked far lower than the highest"}, {"minimum_eV": 0.14, "height_A": 1.24, "nearest_neighbours_A": {"Se": [2.34, 2.34, 2.34, 2.7], "Hf": [2.73, 2.73, 2.73]}}, {"hop": "climbed", "top_eV": 2.13, "images_height_A": [1.24, 1.16, 1.08, 0.79, 0.34, -0.31, -0.66, -1.06, -1.24], "images_eV": [0.14, 0.35, 0.63, 1.2, 2.13, 1.61, 1.12, 0.35, 0.14], "images_cell_moment_muB": [2.0, 2.0, 2.0, 2.0, 2.0, 2.0, 2.0, 2.0, 2.0]}, {"minimum_eV": 0.14, "height_A": -1.24, "nearest_neighbours_A": {"Se": [2.34, 2.34, 2.34, 2.7], "Hf": [2.73, 2.73, 2.73]}}, {"hop": "not climbed, as it looked far lower than the highest"}, {"minimum_eV": 0.0, "height_A": -1.97, "nearest_neighbours_A": {"Se": [2.33, 2.33, 2.33], "Hf": [2.85, 2.85, 2.85]}}]}, "structures": {"about": "Cartesian positions in Å, from r²SCAN+rVV10, of the guest and of 24 of the sheet's atoms about its way.", "cell": [[15.019, 0.0, 0.0], [-7.51, 13.007, 0.0], [0.0, 0.0, 17.0]], "empty": ["Hf -0.94 1.63 0.00", "Se 0.94 0.54 1.56", "Se -0.94 -0.54 -1.55", "Hf -2.82 4.88 0.00", "Se -0.94 3.79 1.56", "Se -2.82 2.71 -1.56", "Hf 0.94 -1.63 0.00", "Se 2.82 -2.71 1.55", "Se 0.94 -3.79 -1.56", "Hf 2.81 1.63 0.00", "Se 4.69 0.54 1.56", "Se 2.82 -0.54 -1.56", "Hf 0.94 4.88 0.00", "Se 2.82 3.79 1.55", "Se 0.94 2.71 -1.56", "Hf 4.69 -1.62 0.00", "Se 4.69 2.71 -1.56", "Hf -4.69 1.62 0.00", "Se -2.82 0.54 1.56", "Se -4.69 -0.54 -1.56", "Hf -0.94 -4.88 0.00", "Hf -2.82 -1.62 0.00", "Se -0.94 -2.71 1.56", "Se -2.82 -3.79 -1.55"], "landing_from_above": ["Fe -0.94 -0.54 1.97", "Hf -0.94 1.57 0.05", "Se 1.06 0.61 1.64", "Se -0.94 -0.54 -1.61", "Hf -2.81 4.87 0.01", "Se -0.94 3.78 1.57", "Se -2.78 2.71 -1.54", "Hf 0.88 -1.60 0.05", "Se 2.80 -2.70 1.57", "Se 0.95 -3.76 -1.54", "Hf 2.84 1.64 -0.09", "Se 4.69 0.56 1.53", "Se 2.80 -0.56 -1.54", "Hf 0.93 4.87 0.01", "Se 2.84 3.78 1.53", "Se 0.91 2.70 -1.54", "Hf 4.68 -1.62 0.01", "Se 4.70 2.72 -1.60", "Hf -4.72 1.64 -0.10", "Se -2.94 0.61 1.64", "Se -4.67 -0.56 -1.54", "Hf -0.94 -4.91 -0.10", "Hf -2.76 -1.59 0.05", "Se -0.94 -2.85 1.64", "Se -2.83 -3.77 -1.54"], "top_of_the_path": ["Fe 0.42 0.25 0.57", "Hf -1.24 1.93 -0.31", "Se 1.35 0.78 2.54", "Se -0.81 -0.47 -1.51", "Hf -2.88 4.95 -0.11", "Se -1.06 3.83 1.47", "Se -3.05 2.85 -1.82", "Hf 1.05 -2.04 -0.31", "Se 2.78 -2.83 1.47", "Se 0.94 -4.06 -1.82", "Hf 2.74 1.58 0.59", "Se 4.87 0.41 1.73", "Se 2.81 -0.39 -1.32", "Hf 0.94 4.90 0.04", "Se 2.79 4.01 1.73", "Se 1.06 2.63 -1.33", "Hf 4.72 -1.64 0.04", "Se 4.61 2.66 -1.38", "Hf -4.80 1.61 -0.05", "Se -2.74 0.62 1.43", "Se -4.68 -0.54 -1.61", "Hf -1.01 -4.97 -0.06", "Hf -2.77 -1.60 -0.05", "Se -0.84 -2.68 1.43", "Se -2.81 -3.79 -1.61"]}, "run_times": ["relaxation with r²SCAN+rVV10 in our DFT code (3 atoms): 8 s on 8 vCPUs (AMD EPYC).", "starting structures, relaxed by the learned potential PET-MAD-S 1.6 (48 atoms): 27 s on 4 vCPUs (AMD EPYC).", "r²SCAN+rVV10 relaxations in our DFT code, with searches for lower electronic states, 8 runs (48 to 49 atoms): 54 to 490 s each on 16 vCPUs (AMD EPYC).", "a search for resting places and paths, by the learned potential PET-MAD-S 1.6 (49 atoms): 639 s on 8 vCPUs (Intel Xeon).", "r²SCAN+rVV10 climbing elastic band in our DFT code, with a search for lower electronic states at its top, 2 runs (49 atoms): 838 to 1,293 s each on 16 vCPUs (AMD EPYC).", "single points in our DFT code, with searches for lower electronic states, by r²SCAN+rVV10, rev-vdW-DF2, RPBE, 5 runs (1 to 49 atoms): 363 to 1,091 s each on 16 vCPUs (AMD EPYC, AMD EPYC 9755).", "HSE06+rVV10 single point in our DFT code, started from r²SCAN+rVV10's, with searches for lower electronic states, 4 runs (1 to 49 atoms): 28 to 49 s each on one H200.", "single points in our DFT code, with searches for lower electronic states, by r²SCAN+rVV10 (48 atoms): 48 s on 16 vCPUs (AMD EPYC).", "r²SCAN+rVV10 relaxation of the solid metal in our DFT code (1 atoms): 9 s on 8 vCPUs (AMD EPYC)."]}